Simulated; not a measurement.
{"formula": "V3CoRh2", "space_group": "Cmmm", "property": "a calculation that gave no result", "of": {"calculation": "magnetocrystalline anisotropy", "settings": {"functional": "r2SCAN", "self-consistent": false}}, "method": {"name": "magnetocrystalline anisotropy, for the crystal as relaxed in r²SCAN", "program": "dft"}, "notes": ["The remaining notes are on the crystal's structure and ground state.", "r²SCAN puts the magnetic metals Cr, Fe and Co too low in energy beside many of their compounds, so one that has been made can seem unstable, most of all where that element is among its competing phases.", "r²SCAN can give a metal moments that are too large, or that the real one lacks, and can choose the wrong order."], "caution": "The crystal's structure or ground state is in some doubt; see the notes after the results.", "structure": {"cell": {"a": 3.834, "b": 11.464, "c": 7.076}, "sites": [["V", "4k", 0, 0, 0.2449], ["V", "8n", 0, 0.3302, 0.2397], ["Co", "4i", 0, 0.1691, 0], ["Rh", "2b", 0.5, 0, 0], ["Rh", "2c", 0.5, 0, 0.5], ["Rh", "4j", 0, 0.1664, 0.5]], "relaxed_in": "r²SCAN", "starting_structure": "a calculated one from the Alexandria database"}, "ground_state": {"method": "r²SCAN", "program": "dft", "energy_above_hull_meV_per_atom": 69, "magnetic_order": "antiferromagnetic", "kind_of_order_is_decided_in_this_method": false}, "notes_on_the_results": {"notes": ["The anisotropy is not settled, since the spins' response to spin–orbit coupling comes out unstable. An unstable response may be the method's fault, or the calculated collinear order may be no minimum.", "The remaining notes are on the crystal's structure and ground state.", "The magnetic order is undecided, since the lowest states are too close to rank with confidence.", "In its magnetic order, a distortion shifts atoms by up to 0.01 Å, which is averaged out in the structure that is given."]}, "run_times": {"this_calculation": ["r²SCAN single point with force-theorem magnetic anisotropy, stopped by an error, 3 runs (12 atoms, 240 k-points, spin-polarised): 1.7 to 5.0 min each on 16 vCPUs, summing to 9.6 min."]}}